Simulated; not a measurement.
{"formula": "MgMnV2O6", "space_group": "C2/c", "property": "relaxed structure and formation energy", "method": {"name": "r²SCAN+U (U = 1.7 eV on Mn and 1 eV on V)", "program": "dft", "known_error": "On oxides and halides with a U in our tests, it missed measured formation enthalpies by 0.03 eV per atom and volumes by 1% on average. Its competing phases and elements may have used any of our builds. Put on one zero, their energies agreed within 0.13 meV per atom in nine of ten, but about one magnetic run in fifty ended in another state."}, "notes": ["A learned potential took the relaxation's first steps, and DFT finished it. No distortion of lower symmetry was looked for, except any that an order of spins or orbitals brings, so the crystal may be unstable against one.", "The hull is built from a list of measured and predicted phases of these elements, in the same method. Most of those were relaxed by a learned potential and then loosely by DFT, which in a few left the potential's cell as it was.", "The energies of the metals with a U, and of O₂, F₂ and Cl₂, each have a shift that is fitted to measured formation enthalpies.", "A label such as O1 counts that element's sites, in the structure's order.", "The formation energy is relative to hcp Mg, Mn's fitted energy, V's fitted energy and O₂'s fitted energy.", "In our tests on oxides, the gap in r²SCAN with a U missed measured ones by 0.5 eV on average, and was about as often too wide as too narrow.", "r²SCAN+U can choose the wrong magnetic order, or give one to a crystal that really has none."], "caution": "Some of these results are doubtful; see the notes after them.", "structure": {"cell": {"a": 9.797, "b": 8.998, "c": 5.291, "beta": 98.84}, "sites": [["Mg", "4e", 0, 0.2215, 0.25], ["Mn", "4e", 0, 0.591, 0.25], ["V", "8f", 0.1986, 0.0979, 0.7926], ["O", "8f", 0.1125, 0.2373, 0.6097], ["O", "8f", 0.1174, 0.4055, 0.1317], ["O", "8f", 0.1396, 0.0724, 0.1106]], "relaxed_in": "r²SCAN+U (U = 1.7 eV on Mn and 1 eV on V)", "before_relaxation": {"source": "a calculated one from the Alexandria database", "space_group": "C2/c", "cell": {"a": 9.947, "b": 9.158, "c": 5.376, "beta": 98.86}, "sites": [["Mg", "4e", 0, 0.2222, 0.25], ["Mn", "4e", 0, 0.5909, 0.25], ["V", "8f", 0.1982, 0.098, 0.7934], ["O", "8f", 0.1116, 0.2368, 0.6081], ["O", "8f", 0.1171, 0.405, 0.1316], ["O", "8f", 0.1397, 0.0729, 0.1125]]}}, "values": {"formation_energy_eV_per_atom": -2.48, "energy_above_hull_meV_per_atom": 67, "band_gap_eV": 0.84, "gap_is_direct": false, "least_direct_gap_eV": 0.94, "density_g_per_cm3": 3.99, "volume_Å3_per_atom": 11.52, "magnetic_order": "ferromagnetic", "kind_of_order_is_decided_in_this_method": true, "net_moment_μB_per_formula_unit": 7.0, "dimensions_of_bonding": 3, "is_polar": false, "nearest_neighbours_Å": {"V–O": 1.72, "Mg–O": 2.05, "Mn–O": 2.1}, "neighbours": {"Mg": "6 O (2 at 2.05, 2 at 2.13 and 2 at 2.16 Å) [MgO₆ octahedron, angles 80 to 102°]", "Mn": "6 O (2 at 2.10 and 4 at 2.17 Å) [MnO₆ octahedron, angles 80 to 98°]", "V": "4 O at 1.72 to 1.88 Å [VO₄ tetrahedron, angles 103 to 122°]", "O1": "1 V at 1.72 Å, 1 Mg at 2.05 Å and 1 Mn at 2.10 Å", "O2": "1 V at 1.79 Å, 1 Mg at 2.16 Å and 2 Mn at 2.17 Å", "O3": "2 V at 1.85 and 1.88 Å (117° apart) and 1 Mg at 2.13 Å"}, "shortest_distances_of_other_pairs_Å": {"Mn–Mn": 3.11, "Mg–Mn": 3.14, "V–V": 3.18, "Mn–V": 3.4, "Mg–V": 3.4}, "lowest_mixture_of_other_formulas": [{"formula": "Mg3V2O8", "space_group": "Cmce", "share_of_atoms": 0.433, "formation_energy_eV_per_atom": -2.774, "structure_is_from": "the Materials Project"}, {"formula": "MnV2O4", "space_group": "I4_1/a", "share_of_atoms": 0.35, "formation_energy_eV_per_atom": -2.418, "structure_is_from": "the Materials Project"}, {"formula": "Mn3V2O8", "space_group": "Cmce", "share_of_atoms": 0.217, "formation_energy_eV_per_atom": -2.3, "structure_is_from": "the Materials Project"}], "energy_above_that_mixture_meV_per_atom": 67}, "notes_on_the_results": {"notes": ["Through its 6 O, Mg shares edges with 3 Mn, and corners with 8 V. Through its 6 O, Mn shares edges with 3 Mg and 2 Mn, and corners with 6 V. Through its 4 O, V shares corners with 4 Mg, 3 Mn and 2 V (V–O–V 117°).", "Another structure of this formula, one from the Materials Project in space group Cm, lies 12 meV per atom below the crystal. That structure has a formation energy of −2.491 eV per atom and 13.6 Å³ per atom, and is listed with 10 atoms in its primitive cell. On its own mesh of k-points, that structure's gap is 1.9 eV in r²SCAN+U (a full calculation may find another magnetic order, and a gap that differs by about 1 eV).", "Occupations of the d shells' natural orbitals, out of 1 for each spin, with U = 1.7 eV on Mn and 1 eV on V: Mn, majority 0.99 × 3, 0.96, 0.95 and minority 0.10 × 2, 0.03 × 3; V, majority 0.96, 0.34, 0.33, 0.32, 0.27 and minority 0.27, 0.25, 0.21, 0.18, 0.12.", "The electrons with a U may settle in several states, and this is the lowest that a search found in this cell.", "The band gap is indirect, from a point near k = (0.25, 0, 0.2) to the zone-boundary point k = (1, 0, 0). Both edges of the gap belong to the majority spin. The least direct gap within one spin lies at a point near k = (0.35, 0, 0.24). Here k is in the reciprocal axes of the conventional cell."]}, "run_times": {"relaxation_and_ground_state": ["The learned potential PET-OMat, first guess at the structure, which DFT may not use (20 atoms): 12 s on 4 vCPUs (AMD EPYC).", "r²SCAN+U single point, 8 runs (20 atoms, spin-polarised): from 20 s (54 k-points, light settings) to 37 s (30 k-points, light settings) on 4 vCPUs (Intel Xeon), summing to 3.4 min.", "r²SCAN+U single point, 22 runs (spin-polarised): from 8 s (20 atoms, 60 k-points, light settings) to 42 s (40 atoms, 112 k-points) on 16 vCPUs, summing to 6.2 min.", "r²SCAN+U search for the lowest filling of the orbitals, 2 runs (20 atoms, 12 k-points, spin-polarised, light settings): 19 to 24 s each on 4 vCPUs (Intel Xeon).", "r²SCAN+U relaxation, 2 runs (spin-polarised): 22 s (20 atoms, 90 k-points, 7 steps) and 64 s (40 atoms, 48 k-points, 6 steps) on 16 vCPUs (AMD EPYC).", "r²SCAN+U single point with band energies, 3 runs (20 atoms, 224 k-points, spin-polarised): from 16 s (bands at 16 k-points) to 32 s (bands at 30 k-points) on 16 vCPUs (AMD EPYC), summing to 80 s.", "Together these used 2.7 vCPU-hours."]}}